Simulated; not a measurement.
{"formula": "ScCu2Si", "space_group": "Cmcm", "property": "optical response and colour of a metal", "method": {"name": "r²SCAN", "program": "dft", "known_error": "In our tests on 21 metals, its reflectance near 633 nm missed the measured one by 4 percentage points in the median, but by 19 to 28 in copper, TiN and AuAl₂, and in an earlier test by 38 in VN."}, "notes": ["The spectrum is that of independent particles, without local fields or spin–orbit coupling. The free electrons' damping isn't calculated, but taken as 0.1 eV. The transitions between bands are smeared by 0.1 eV, and their lifetimes, which would smooth peaks and dips, are left out.", "A reflectance is a flat surface's at normal incidence, and the colour is that of its mirror reflection in daylight. They and ε are means over polarisations. The film is free-standing and has that mean ε, and the sunlight is AM1.5G. The sphere is far smaller than the wavelength, and a value for a range is a mean over photon energy.", "r²SCAN puts the filled d bands of Cu too high, so any transitions from them begin too low, in a true metal by some tenths of an eV.", "The lowest plasmon is taken as the first energy at which ε₁ rises through zero with an ε₂ under 2, or under 5 if that zero is sharp. The strongest peak of energy loss can lie far higher. Over 8 eV ε₁ often grazes zero, so the plasmon can be many eV wide, and another zero could have counted. Its energy hasn't been tested against measurement."], "structure": {"cell": {"a": 3.861, "b": 9.459, "c": 6.344}, "sites": [["Sc", "4c", 0, 0.0746, 0.25], ["Cu", "8f", 0, 0.3666, 0.0551], ["Si", "4c", 0, 0.7874, 0.25]], "relaxed_in": "r²SCAN", "starting_structure": "a calculated one from the Alexandria database"}, "values": {"unscreened_plasma_energy_of_free_electrons_eV": 4.4, "least_unscreened_plasma_energy_over_polarisations_eV": 3.65, "polarisation_of_plasmon_and_onset": "along a", "lowest_plasmon_eV": 16.11, "interband_onset_eV": null, "reflectance_percent": {"450 nm": 53, "550 nm": 54, "633 nm": 54, "650 nm": 54}, "permittivity_at_633_nm": {"ε1": 0.72, "ε2": 22}, "interband_ε2": {"0.5 eV": 29, "0.75 eV": 18, "1 eV": 11, "1.25 eV": 16, "1.5 eV": 20, "2 eV": 21, "3 eV": 10, "5 eV": 8.7}, "colour_CIELAB": {"L*": 78, "a*": -2, "b*": 1, "C*": 2}, "sunlight_absorbed_by_an_opaque_piece_percent": 46, "daylight_through_a_10_nm_film_percent": 22, "width_of_hyperbolic_range_eV": 0.0, "absorption_of_a_small_sphere_in_water_um2_per_um3": {"400 to 700 nm": 16, "700 to 1350 nm": 5.9}, "mean_interband_ε2_from_800_to_2500_nm": 17}, "ground_state": {"method": "r²SCAN", "program": "dft", "energy_above_hull_meV_per_atom": 55, "magnetic_order": "none"}, "notes_on_the_results": {"notes": ["The free electrons' plasma energy is 4.40 eV (5.3 along a, 3.6 along b and 4.2 along c). The plasmon is given for light polarised along a, where the crystal conducts best. That polarisation's ε₁ first rises through zero at 1.13 eV, but with an ε₂ of 15 that is too damped to count as a plasmon. The lowest zero that is sharp, or has little loss, is the plasmon at 16.11 eV.", "Up to 8 eV, the mean ε₂ of the transitions between bands has local peaks of 26 at 1.8 eV and 12 at 3.6 eV. For light polarised along a, the ε₂ of the transitions between bands is already over 1 at 0.3 eV, the lowest energy that is looked at, so no onset is given. A clear window, in which it stays under 1 just above the plasmon, is looked for only where the plasmon lies under 5 eV.", "At 633 nm, by axis, ε is −3.4 + 22i along a, −1.9 + 29i along b and 7.4 + 15i along c. Depending on the polarisation, it reflects 58% along a, 61% along b and 44% along c, a contrast of 17 points.", "Between 0.5 and 5 eV, a small sphere of it in water absorbs with its most prominent peak at 3.17 eV, where its cross-section for each volume is 32 μm² per μm³ and ε is 0.01 + 7.6i for the polarisation that absorbs most. By 5 eV that cross-section has risen further, to 52. The sphere's plasmon needs ε₁ near −3.5 and a small ε₂.", "From 2.79 eV to 5.55 eV, ε₁ is negative for one polarisation and positive for another, and that is the widest of several such stretches. But to count as hyperbolic it has to be larger in size than ε₂ in both, and no such range is 0.05 eV wide. Within that stretch it comes nearest at 3.19 eV, where ε is 3.3 + 9.3i along a, 0.28 + 7.5i along b and −3.4 + 9.6i along c."]}, "run_times": {"this_property": ["r²SCAN single point with independent-particle optics (8 atoms, 540 k-points, 270-point k-mesh for the optics, 101 bands, k·p interpolation between the k-points): 80 s on 4 vCPUs (AMD EPYC)."]}}